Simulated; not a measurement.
{"formula": "La5AgAu4", "space_group": "P4/mmm", "property": "optical response and colour of a metal", "method": {"name": "r²SCAN", "program": "dft", "known_error": "In our tests on 21 metals, its reflectance near 633 nm missed the measured one by 4 percentage points in the median, but by 19 to 28 in copper, TiN and AuAl₂, and in an earlier test by 38 in VN."}, "notes": ["The spectrum is that of independent particles, without local fields or spin–orbit coupling. The free electrons' damping isn't calculated, but taken as 0.1 eV. The transitions between bands are smeared by 0.1 eV, and their lifetimes, which would smooth peaks and dips, are left out.", "A reflectance is a flat surface's at normal incidence, and the colour is that of its mirror reflection in daylight. They and ε are means over polarisations. The film is free-standing and has that mean ε, and the sunlight is AM1.5G. The sphere is far smaller than the wavelength, and a value for a range is a mean over photon energy. The dip is the lowest clear local minimum from 390 to 750 nm, and its place is only rough.", "r²SCAN puts the filled d bands of Au too high, so any transitions from them begin too low, in a true metal by some tenths of an eV. r²SCAN misplaces the f levels of La, so the transitions from or to them are unreliable.", "The lowest plasmon is taken as the first energy at which ε₁ rises through zero with an ε₂ under 2, or under 5 if that zero is sharp. The strongest peak of energy loss can lie far higher. Over 8 eV ε₁ often grazes zero, so the plasmon can be many eV wide, and another zero could have counted. Its energy hasn't been tested against measurement."], "values": {"unscreened_plasma_energy_of_free_electrons_eV": 5.1, "least_unscreened_plasma_energy_over_polarisations_eV": 4.64, "polarisation_of_plasmon_and_onset": "across c", "lowest_plasmon_eV": 10.44, "interband_onset_eV": null, "reflectance_percent": {"450 nm": 49, "550 nm": 68, "633 nm": 57, "650 nm": 56}, "permittivity_at_633_nm": {"ε1": -4.5, "ε2": 18}, "dip_in_reflectance": {"wavelength_nm": 700, "reflectance_percent": 55}, "interband_ε2": {"0.5 eV": 32, "0.75 eV": 27, "1 eV": 23, "1.25 eV": 19, "1.5 eV": 14, "2 eV": 18, "3 eV": 4.3, "5 eV": 9.2}, "plasmonic_quality_−ε1/ε2_at_633_nm": 0.25, "colour_CIELAB": {"L*": 84, "a*": -9, "b*": 15, "C*": 17}, "sunlight_absorbed_by_an_opaque_piece_percent": 38, "daylight_through_a_10_nm_film_percent": 34, "width_of_hyperbolic_range_eV": 0.0, "absorption_of_a_small_sphere_in_water_um2_per_um3": {"400 to 700 nm": 33, "700 to 1350 nm": 7.2}, "mean_interband_ε2_from_800_to_2500_nm": 23}, "structure": {"cell": {"a": 3.775, "c": 18.975}, "sites": [["La", "1a", 0, 0, 0], ["La", "2g", 0, 0, 0.1988], ["La", "2g", 0, 0, 0.3964], ["Ag", "1d", 0.5, 0.5, 0.5], ["Au", "2h", 0.5, 0.5, 0.0997], ["Au", "2h", 0.5, 0.5, 0.3006]], "relaxed_in": "r²SCAN", "starting_structure": "a calculated one from the Alexandria database"}, "ground_state": {"method": "r²SCAN", "program": "dft", "energy_above_hull_meV_per_atom": 51, "magnetic_order": "none"}, "notes_on_the_results": {"notes": ["The free electrons' plasma energy is 5.10 eV (5.3 across c and 4.6 along c). The plasmon is given for light polarised across c, where the crystal conducts best. That polarisation's ε₁ first rises through zero at 3.11 eV, but with an ε₂ of 4.2 that is too damped to count as a plasmon. With such a loss a zero counts only if its width is under a fifth of its energy, and this one's width is 0.83 eV. The lowest zero that is sharp, or has little loss, is the plasmon at 10.44 eV.", "Up to 8 eV, the mean ε₂ of the transitions between bands has a local peak of 11 at 4.8 eV. For light polarised across c, the ε₂ of the transitions between bands is already over 1 at 0.3 eV, the lowest energy that is looked at, so no onset is given. A clear window, in which it stays under 1 just above the plasmon, is looked for only where the plasmon lies under 5 eV.", "Between 0.5 and 5 eV, a small sphere of it in water absorbs with its most prominent peak at 2.91 eV, where its cross-section for each volume is 59 μm² per μm³ and ε is −1.9 + 4.7i. The sphere's plasmon needs ε₁ near −3.5 and a small ε₂.", "From 5.66 eV to 5.74 eV, ε₁ is negative for one polarisation and positive for another. But to count as hyperbolic it has to be larger in size than ε₂ in both, and no such range is 0.05 eV wide. Within that stretch it comes nearest at 5.71 eV, where ε is 0.16 + 7.8i across c and −0.14 + 7.8i along c."]}, "run_times": {"this_property": ["r²SCAN single point with independent-particle optics (10 atoms, 256 k-points, 128-point k-mesh for the optics, 215 bands, k·p interpolation between the k-points): 4.5 min on 4 vCPUs (AMD EPYC)."]}}